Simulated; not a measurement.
{"formula": "MgS", "space_group": "P6_3mc", "property": "relaxed structure and formation energy", "method": {"name": "r²SCAN", "program": "dft", "known_error": "On compounds other than oxides and halides in our tests, it missed measured formation enthalpies by 0.06 eV per atom and volumes by 1.6% on average. Its competing phases and elements may have used one too. Put on one zero, their energies agreed within 0.13 meV per atom in nine of ten, but about one magnetic run in fifty ended in another state."}, "notes": ["A learned potential took the relaxation's first steps, and DFT finished it. No distortion of lower symmetry was looked for, except any that an order of spins or orbitals brings, so the crystal may be unstable against one.", "The hull is built from a list of measured and predicted phases of these elements, in the same method. Most of those were relaxed by a learned potential and then loosely by DFT, which in a few left the potential's cell as it was.", "The formation energy is relative to hcp Mg and orthorhombic S₈.", "The relaxed crystal is itself among the listed phases, one from the Materials Project.", "The gap in r²SCAN is typically 20 to 30% too narrow, by our tests."], "structure": {"cell": {"a": 4.029, "c": 6.455}, "sites": [["Mg", "2b", "1/3", "2/3", 0], ["S", "2b", "1/3", "2/3", 0.3806]], "relaxed_in": "r²SCAN", "before_relaxation": {"source": "a calculated one from the Open Quantum Materials Database", "space_group": "P6_3mc", "cell": {"a": 4.035, "c": 6.48}, "sites": [["Mg", "2b", "1/3", "2/3", 0], ["S", "2b", "1/3", "2/3", 0.3801]]}}, "values": {"formation_energy_eV_per_atom": -1.654, "energy_above_hull_meV_per_atom": 23, "cohesive_energy_eV_per_atom": 3.99, "band_gap_eV": 4.15, "gap_is_direct": true, "least_direct_gap_eV": 4.15, "density_g_per_cm3": 2.06, "volume_Å3_per_atom": 22.68, "magnetic_order": "none", "dimensions_of_bonding": 3, "is_polar": true, "nearest_neighbours_Å": {"Mg–S": 2.45}, "neighbours": {"Mg": "4 S (3 at 2.45 and 1 at 2.46 Å) [MgS₄ tetrahedron]", "S": "4 Mg (3 at 2.45 and 1 at 2.46 Å)"}, "shortest_distances_of_other_pairs_Å": {"Mg–Mg": 3.98}, "lowest_mixture_of_other_formulas": [{"formula": "MgS2", "space_group": "Pa-3", "share_of_atoms": 0.75, "formation_energy_eV_per_atom": -1.113, "structure_is_by_analogy": true}, {"formula": "Mg", "share_of_atoms": 0.25}], "energy_above_that_mixture_meV_per_atom": -819}, "measured": ["Measured on MgS (Fm-3m): cohesive energy 739 kJ/mol (heats of formation).", "Measured on MgS (Fm-3m): cohesive energy 4 eV per atom (from formation heats).", "Measured on MgS (Fm-3m): cohesive energy 4.04 eV per atom (with the zero-point energy taken out).", "Measured on MgS (Fm-3m): density 2.68 g/cm³ (pycnometry).", "Measured on MgS (cubic, Fm-3m): density 2.68 g/cm³ (298 K).", "Measured on MgS (rock salt, Fm-3m): formation enthalpy -346 kJ/mol, or -1.79 eV/atom.", "Measured on MgS (Fm-3m): formation enthalpy -84.39 kcal/mol (298 K).", "Measured on MgS (rock-salt, Fm-3m): formation enthalpy -351 kJ/mol, or -1.82 eV/atom (298 K).", "Measured on MgS (Fm-3m): volume 17.61 Å³/atom (diffraction)."], "notes_on_the_results": {"notes": ["Through its 4 S, Mg shares corners with 12 Mg (Mg–S–Mg 108 to 111°).", "The crystal lies 23 meV per atom above another structure of this formula, a measured one (COD 9008672) in space group Fm-3m. That structure has a formation energy of −1.677 eV per atom and 17.7 Å³ per atom, and is listed with 2 atoms in its primitive cell. On its own mesh of k-points, that structure's gap is 3.5 eV in r²SCAN.", "No moments survive from a start with parallel spins.", "The band gap is direct, at Γ."]}, "run_times": {"relaxation_and_ground_state": ["The learned potential PET-MAD, first guess at the structure, which DFT may not use (4 atoms): 19 s on 4 vCPUs (Intel Xeon).", "r²SCAN single point, 2 runs (4 atoms): 6 s (486 k-points) and 9 s (144 k-points, spin-polarised) on 4 vCPUs (AMD EPYC).", "r²SCAN relaxation (4 atoms, 144 k-points, 4 steps): 6 s on 4 vCPUs (Intel Xeon).", "r²SCAN single point with band energies, 2 runs (4 atoms, 144 k-points): 4 s (bands at 3 k-points) and 9 s (bands at 74 k-points) on 4 vCPUs (AMD EPYC).", "Together these used 3.5 vCPU-minutes."]}}